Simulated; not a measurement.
{"formula": "BiUS4", "space_group": "P2/m", "property": "effective masses", "method": {"name": "r²SCAN+rVV10 without spin–orbit coupling or phonons, as the bare bands' conductivity masses, averaged over each edge's carriers at 300 K", "program": "The DFT code and BoltzTraP2 26.3.1"}, "notes": ["The layers lie in the bc plane.", "A carrier's mass is the harmonic mean over directions.", "The distance to the next band is the least at one k-point, among the states within 0.1 eV of the edge.", "The moments are held in their order, which a real crystal may have lost at 300 K. Another order, even of nearly the same energy, can halve or double a heavy mass.", "Values are capped at 50 mₑ. A heavier mass is only rough, and the interpolation's noise can make it far too light.", "In reality an actinide's 5f bands are much changed by spin–orbit coupling and by correlation, which are left out, so the figures for any edge that is made of them are only a rough guide.", "The remaining notes are on the crystal's structure and ground state.", "A partly filled 5f shell has several states in r²SCAN, and a calculation can end in one that is up to 0.1 eV per atom above the lowest, with another gap and another ranking of the magnetic orders.", "The ground state's moments on uranium are the spins alone, without the orbital moments that spin–orbit coupling brings. The real moments on uranium, and their order, may be quite different, or they may vanish.", "r²SCAN puts the filled 5f levels of uranium too high and the empty ones too low, so the real gap may be much wider than r²SCAN's.", "The ground state's two gaps alone don't show whether spin–orbit coupling has inverted the bands.", "With spin–orbit coupling a gap in r²SCAN+rVV10 is usually too narrow, unless the bands are inverted, so it needn't be nearer the real one than the gap without.", "r²SCAN+rVV10 can choose the wrong magnetic order, or give one to a crystal that really has none."], "caution": "Some of these results are doubtful; see the notes after them.", "values": {"electron_mass_mₑ": 7.2, "electron_masses_by_direction_mₑ": {"along c": 3.1, "along b": 11, "normal to the bc plane": "over 50"}, "electron_mass_within_layers_mₑ": 4.9, "electron_density_of_states_mass_mₑ": 10, "effective_density_of_conduction_states_at_300_K_per_cm3": 7.9e+20, "distance_to_the_next_conduction_band_of_its_spin_eV": 0.06, "hole_mass_mₑ": "over 50", "hole_masses_by_direction_mₑ": {"at 7° from the normal to the bc plane": "over 50", "along b": "over 50", "at 7° from c": "over 50"}, "hole_mass_within_layers_mₑ": "over 50", "hole_density_of_states_mass_mₑ": 22, "effective_density_of_valence_states_at_300_K_per_cm3": 2.6e+21, "distance_to_the_next_valence_band_of_its_spin_eV": 0.2}, "structure": {"cell": {"a": 5.805, "b": 4.027, "c": 6.912, "beta": 90.41}, "sites": [["Bi", "1a", 0, 0, 0], ["U", "1f", 0, 0.5, 0.5], ["S", "2m", 0.2416, 0, 0.3535], ["S", "2n", 0.2495, 0.5, 0.8109]], "relaxed_in": "r²SCAN+rVV10", "starting_structure": "a calculated one from the Open Quantum Materials Database"}, "ground_state": {"method": "r²SCAN+rVV10", "program": "dft", "energy_above_hull_meV_per_atom": 58, "magnetic_order": "antiferromagnetic"}, "notes_on_the_results": {"notes": ["Electrons: 3.14 mₑ along c, 10.7 along b and 130 normal to the bc plane, with a harmonic mean of 7.16. Within the layers the mass runs from 3.15 mₑ along c to 10.7 along b, with a harmonic mean of 4.87. Their density-of-states mass, with all bands and valleys, is 9.98 mₑ. At the edge's own wavevector, the next band of its spin lies 0.21 eV higher. Among the states within 0.1 eV of the edge, that vertical distance falls to about 0.06 eV.", "Holes: 54 mₑ at 7° from the normal to the bc plane, 160 along b and 190 at 7° from c, with a harmonic mean of 100. Within the layers the mass runs from 160 mₑ along b to 180 along c, with a harmonic mean of 170. Their density-of-states mass, with all bands and valleys, is 21.8 mₑ. At the edge's own wavevector, the next band of its spin lies 0.30 eV lower. Among the states within 0.1 eV of the edge, that vertical distance falls to about 0.20 eV.", "The gap of these bands, 1.11 eV, is well under HSE06's, 2.07, so their edges may be other states than the real ones, or have other shapes.", "The magnetic cell is twice as large as the crystal's primitive cell. That folds the bands, so the next band can be the same one, brought from another wavevector."], "on_the_method": {"known_error": "We have no test on magnets or on bands as narrow as its electrons' and holes', whose masses depend strongly on the functional, and whose real carriers often hop as small polarons."}}, "run_times": {"this_property": ["r²SCAN+rVV10 single point with band energies, 6 runs (12 atoms, 120 k-points, spin-polarised): from 11 s (bands at 1 k-point) to 41 s (bands at 320 k-points) on 16 vCPUs, summing to 2.6 min.", "BoltzTraP2, band interpolation and Boltzmann transport (12 atoms, 12 bands, 446 irreducible k-points): 7 s on 4 vCPUs (AMD EPYC).", "Together these used 43 vCPU-minutes."]}}